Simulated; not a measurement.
{"formula": "K2Co(SeO4)2·2H2O", "space_group": "P-1", "property": "dielectric response", "method": {"name": "r²SCAN+U (U = 2.3 eV on Co) finite displacements for the vibrations and the Born charges, by forces and Berry phases, and HSE06 perturbation theory for the electronic permittivity, at 0 K, in its magnetic order", "program": "dft", "known_error": "In our tests of this method on magnetic insulators in which HSE06 gave a value, most of them with a U, the electronic permittivity was typically 5% from the measured one (12 crystals, whose mean errors reached 10%), and the static one typically 7% (15, many measured at room temperature, whose mean errors reached 21%), but no tested crystal was molecular or hydrogen-bonded."}, "notes": ["Perturbation theory here doesn't take r²SCAN with spin, so the electronic permittivity is HSE06's, on the same structure.", "Harmonic stretches of bonds to H lie several per cent above the real ones.", "Any group that turns in the real crystal, and would add to the static permittivity, is held here in one orientation.", "The indices and the reflectance, at normal incidence, hold well below the gap and above the vibrations, and the polarisability is by Clausius and Mossotti's relation. A single permittivity is a mean over directions, and the single index and the reflectance follow from the mean electronic permittivity. The principal indices are listed lowest first, and the birefringence is their spread.", "Tensors have x along a and y in the plane of a and b, and a Born tensor is that of the atom at its site's listed position, with a row for each direction of the field. An element's sites are numbered in the structure's order.", "The listed frequencies are harmonic, at Γ and transverse, with each degenerate set given once. Stability away from Γ wasn't calculated.", "The remaining notes are on the crystal's structure and ground state.", "In our tests on oxides, the gap in r²SCAN with a U missed measured ones by 0.5 eV on average, and was about as often too wide as too narrow.", "r²SCAN+U can choose the wrong magnetic order, or give one to a crystal that really has none."], "values": {"static_permittivity": 5.93, "electronic_permittivity": 2.52, "ionic_permittivity": 3.42, "refractive_index": 1.59, "principal_refractive_indices": [1.53, 1.603, 1.625], "birefringence": 0.095, "reflectance_below_the_gap": 0.051, "electronic_polarisability_Å3_per_formula_unit": 19.1, "static_permittivity_tensor": [[6.99, -0.2, -0.31], [-0.2, 5.38, -0.25], [-0.31, -0.25, 5.42]], "electronic_permittivity_tensor": [[2.64, -0.03, 0], [-0.03, 2.42, 0.11], [0, 0.11, 2.49]], "born_charges_e": [{"site": "K", "mean": 1.22, "tensor": [[1.15, -0.02, -0.02], [-0.02, 1.35, -0.09], [0, -0.12, 1.17]]}, {"site": "Co", "mean": 2.23, "tensor": [[2.8, -0.01, -0.11], [-0.01, 1.72, 0.29], [-0.03, 0.59, 2.18]]}, {"site": "H1", "mean": 0.61, "tensor": [[1.01, -0.16, 0.01], [-0.3, 0.47, -0.02], [0.06, -0.03, 0.35]]}, {"site": "H2", "mean": 0.59, "tensor": [[0.43, 0.05, 0.05], [0.07, 0.56, 0.28], [0.08, 0.35, 0.79]]}, {"site": "Se", "mean": 3.18, "tensor": [[3.49, -0.13, 0.04], [-0.03, 2.86, 0.38], [-0.05, 0.12, 3.2]]}, {"site": "O1", "mean": -1.09, "tensor": [[-1.16, 0.02, -0.01], [0.12, -0.9, 0.02], [-0.11, -0.01, -1.21]]}, {"site": "O2", "mean": -1.47, "tensor": [[-2.0, 0.12, 0.57], [0.11, -1.08, -0.12], [0.53, -0.1, -1.33]]}, {"site": "O3", "mean": -1.37, "tensor": [[-1.06, 0.06, 0.02], [0.05, -1.47, -0.65], [0.04, -0.64, -1.59]]}, {"site": "O4", "mean": -1.43, "tensor": [[-1.99, -0.13, -0.59], [-0.13, -1.03, -0.21], [-0.53, -0.18, -1.27]]}, {"site": "O5", "mean": -1.36, "tensor": [[-1.26, 0.19, -0.02], [0.14, -1.61, 0.27], [0.01, 0.31, -1.21]]}], "infrared_active_frequencies_cm-1": [93, 100, 117, 135, 152, 166, 187, 206, 215, 225, 265, 339, 358, 377, 391, 399, 459, 486, 774, 798, 821, 848, 872, 910, 1648, 3403, 3565], "permittivity_that_each_adds": [0.57, 0.39, 0.1, 0.0, 0.36, 0.28, 0.3, 0.26, 0.09, 0.08, 0.02, 0.02, 0.01, 0.14, 0.2, 0.01, 0.13, 0.03, 0.05, 0.14, 0.05, 0.08, 0.04, 0.04, 0.01, 0.01, 0.01], "other_optical_frequencies_cm-1": [53, 63, 96, 117, 127, 140, 146, 168, 193, 214, 247, 317, 323, 366, 398, 411, 438, 496, 758, 792, 826, 863, 887, 922, 1645, 3402, 3564], "highest_polar_longitudinal_frequency_cm-1": 3589}, "structure": {"cell": {"a": 5.56, "b": 6.56, "c": 7.462, "alpha": 111.35, "beta": 96.77, "gamma": 105.18}, "sites": [["K", "2i", 0.2732, 0.6796, 0.2637], ["Co", "1a", 0, 0, 0], ["H", "2i", 0.1388, 0.9853, 0.6896], ["H", "2i", 0.1484, 0.1508, 0.3884], ["Se", "2i", 0.3673, 0.6957, 0.7748], ["O", "2i", 0.0288, 0.0047, 0.2871], ["O", "2i", 0.1547, 0.7291, 0.9136], ["O", "2i", 0.2661, 0.4263, 0.6128], ["O", "2i", 0.3574, 0.2574, 0.0784], ["O", "2i", 0.4013, 0.8781, 0.6683]], "relaxed_in": "r²SCAN+U (U = 2.3 eV on Co)", "starting_structure": "a measured one from the Crystallography Open Database"}, "ground_state": {"method": "r²SCAN+U", "program": "dft", "energy_above_hull_meV_per_atom": 0, "magnetic_order": "antiferromagnetic"}, "notes_on_the_results": {"notes": ["Of the 3.42 that the ions add to the mean permittivity, 0.57 comes from the vibration at 93 cm⁻¹ (kinetic energy 45% K and 44% O), 0.39 from that at 100 cm⁻¹ (43% O and 43% K) and 0.36 from that at 152 cm⁻¹ (58% K, 16% O, 15% Co and 11% Se). The polar vibrations' mean frequency, weighted by what each adds and taken over inverse squares, is 146 cm⁻¹.", "The lowest optical vibration's kinetic energy is 54% K, 35% O and 11% Se, and the highest one's 94% H.", "The structure's symmetry forbids piezoelectricity.", "For comparison, the crystal was relaxed again and calculated wholly in PBEsol, with a U of 3.32 eV on Co. Its volume there is 0.6% larger. Its gap on the k-mesh is then 3.02 eV. That gives a mean electronic permittivity of 2.79 and a static one of 6.54, with the lowest vibration at 48 cm⁻¹. That relaxation, and any run in PBEsol with phonons or Berry phases, count in this record's times, but not in its values."]}, "run_times": {"this_property": ["r²SCAN+U finite-difference Γ-point phonons with their ground state (38 atoms, 3×3×3 k-mesh, spin-polarised): 22 min on 16 vCPUs (AMD EPYC).", "r²SCAN+U single point with Berry-phase polarisation, 58 runs (38 atoms, 3×3×3 k-mesh, spin-polarised): 9 to 46 s each on 16 vCPUs (AMD EPYC), summing to 33 min.", "HSE06 single point (38 atoms, 8 k-points, spin-polarised): 8.4 min on 16 vCPUs (AMD EPYC).", "HSE06 DFPT permittivity and Born charges with their ground state (38 atoms, 8 k-points, further k-points of its own for the field's response, spin-polarised): 8.6 min on 32 vCPUs (AMD EPYC).", "PBEsol+U single point, 3 runs (38 atoms, spin-polarised): from 14 s (3×3×3 k-mesh) to 48 s (96 k-points) on 16 vCPUs (AMD EPYC), summing to 76 s.", "PBEsol+U search for the lowest filling of the orbitals (38 atoms, 8 k-points, spin-polarised, light settings): 1.9 min on 4 vCPUs (AMD EPYC).", "PBEsol+U relaxation (38 atoms, 3×3×3 k-mesh, spin-polarised, 8 steps): 35 s on 16 vCPUs (AMD EPYC).", "PBEsol+U single point with band energies, 2 runs (38 atoms, 96 k-points, spin-polarised): 57 s (bands at 37 k-points) and 82 s (bands at 106 k-points) on 16 vCPUs (AMD EPYC).", "PBEsol+U DFPT Γ-point phonons, permittivity and Born charges with their ground state (38 atoms, 3×3×3 k-mesh, 4×4×4 k-mesh for the field's response in a reduced basis, spin-polarised): 3.0 h on 16 vCPUs (AMD EPYC).", "Together these used 71 vCPU-hours."]}}